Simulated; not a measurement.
{"property": "binding of a point defect to a dislocation", "host": "AlAs", "host_structure": "zinc-blende", "dislocation": "90° Shockley partial", "burgers_vector": "1/6⟨112⟩, 2.32 Å long", "line": "⟨110⟩", "glide_plane": "{111}", "core": "As core", "form": "glide set, with the double-period reconstruction", "defect": "As in place of Al", "series": ["Substitutes for Al, and its vacancy, at the 90° Shockley partial (As core; double period) in AlAs, by defect", "As in place of Al at the dislocations of AlAs, by dislocation"], "definition": "The defect's energy in the perfect crystal less that at its best place found at the core, each over the same cell without it, so that a positive value means attraction. The defect is defined by the atoms added and removed, and may take any shape. The main value has the Fermi level at the middle of each method's own gap, and on each side the charge that HSE06 makes stable there, among those found. The cores' own bands keep their filling.", "cell": "A periodic cell of 576 atoms, 16.1 Å long along the line, has two straight dislocations of opposite sign, joined by a ribbon of intrinsic stacking fault. Each lies 20 Å from the nearest other, and the cell was strained to cancel its mean stress, except along the line. The two cores are chemically unlike, and can carry opposite charges, which shifts each one's electrostatic potential. One dislocation takes the defect.", "method": "Plane-wave PAW DFT in our DFT code, at 0 K, with no vibrations or spin–orbit coupling. Every run has a cutoff of 330 eV (the middle of its fade, and below the program's default for many elements), with our DFT code's larger frozen core for As, and Gaussian smearing of 0.01 eV. r²SCAN relaxed the structures, at its own lattice. The values in HSE06 and a dielectric-dependent r²SCAN hybrid (12.1% exact exchange, which is 1/ε∞ in r²SCAN) are single points on those. Each supercell's energy follows our DFT code's search for lower electronic states, magnetic ones included. The reference is a perfect supercell of 576 atoms with the same length along the line. Forces are under 0.02 eV/Å, at the k-point (¼, ¼, ¼). Charged cells have Kumagai and Oba's correction, with r²SCAN's static permittivity (a mean of 10.3), and the two cells are aligned by the potential at the atoms farthest from the cores. A charge counts only where our own test finds its carriers bound to the defect, and not spread through the cell or along a core. A carrier that only a hybrid's own relaxation would trap is missed.", "search": "At the core the learned potential PET-MAD made 65 relaxations, from unlike sites and from random leaps. At each charge of the main search another learned potential relaxed 45 starts. DFT relaxed 47 structures: the lowest of those and some sites picked for their strain or bonding, and at other charges its own lowest and some with a bond opened, and some for their likeness to the crystal's best, and some in or beside the form in which the clean core traps a pair of carriers. The perfect crystal was searched likewise, with 17 in DFT.", "known_errors": "This kind of calculation missed its small check against measurements. In Si, r²SCAN binds neutral O 44% and neutral B 90% more strongly than measured, and neutral Au 53% more weakly, though measurements average over sites. A weaker check of sites, mostly against images of nitride alloys, passed with 9 of 10: in eight cases in GaN, AlN and diamond (four from one experiment) r²SCAN puts the solute on the observed side of the core, as its size alone would, and in GaN it picks the dislocation that gathers more Al, but not the one that gathers more Mg. Binding energies in other hosts, and the charge levels, are unchecked. In 15 repeats, a cell with 1.8 times the atoms changed r²SCAN's binding by 0.025 eV (3%) on average, and by up to 0.08 eV (20%) for a charged dopant in GaAs. In 5, a longer line changed it by 0.016 eV (1%) on average. In 29 random cases, two searches from different seeds, one twice as wide and neither with exchanges of atoms, gave main values within 0.05 eV in 25. For a vacancy and an interstitial in SiC they differed by 0.6 and 0.7 eV (19 and 66%). In 6 cases the energy at some charge differed by over 0.1 eV, so the other charges and the levels are less sure. On 67 bindings in 14 semiconductors, r²SCAN in VASP differed by 0.024 eV (2%) on average, and at most by 0.18 eV (43%), for Cu in InP. That leaves out five in which VASP ended in another spin state, and those in which it gave no value. In 58 tests of r²SCAN, PBEsol and RPBE on small cells, these settings gave forces within 0.5% of those at 600 eV with the default cores.", "doubts": ["A charged defect's binding here includes the electrostatic potential of a charged line, which depends on the distance to the other core, and in a real crystal on its screening.", "Some of these results are doubtful; see the notes after them."], "charge": {"at_the_core": -2, "in_the_perfect_crystal": 1}, "binding_energy_eV": {"r²SCAN": 1.55, "HSE06": 1.23, "dielectric-dependent r²SCAN hybrid": 1.45}, "agreement": "All find attraction. They span 0.32 eV, or 23% of their mean size.", "by_charge": {"+2": {"r²SCAN at the core": "changes the other dislocation's bonds, probably by passing carriers to it", "r²SCAN in the perfect crystal": "4 As at 2.49 Å, 0.0 μB"}, "+1": {"r²SCAN at the core": "4 As at 2.47–2.57 Å, 1.0 μB, and metastable, as freeing carriers to a band gains 0.25 eV", "r²SCAN in the perfect crystal": "4 As at 2.55–2.56 Å, 1.0 μB"}, "0": {"r²SCAN at the core": "4 As at 2.44–2.75 Å, 0.0 μB", "r²SCAN in the perfect crystal": "4 As at 2.61 Å, 0.0 μB", "binding_eV": {"r²SCAN": 0.98, "HSE06": 1.02}}, "−1": {"r²SCAN at the core": "4 As at 2.42–2.95 Å, 1.0 μB", "r²SCAN in the perfect crystal": "3 As at 2.53–2.54 Å, 1.0 μB, and metastable, as freeing carriers to a band gains 0.19 eV"}, "−2": {"r²SCAN at the core": "4 As at 2.50–3.11 Å, 0.0 μB", "r²SCAN in the perfect crystal": "4 As at 2.57–3.19 Å, 0.0 μB, and metastable, as freeing carriers to a band gains 0.37 eV"}, "−3": {"r²SCAN at the core": "4 As at 2.57–2.65 Å, 1.0 μB, but not stable while the clean core is neutral, so the core itself may hold these carriers", "r²SCAN in the perfect crystal": "not calculated"}}, "charge_levels": {"about": "Transitions between the charges that count, in eV above the perfect crystal's valence edge, so with no shallow, hydrogen-like ones. HSE06 has only the charges that r²SCAN makes stable, or nearly so, in or near its gap, at the core or in the crystal. The core's are given only within the window in which the clean core stays neutral, as judged by the clean array's bands and by opening a bond to trap two carriers. Here it's narrowed by a deeper trap, which separate runs found by relaxing a guest's charged form without the guest.", "r²SCAN": {"crystal's_gap": 1.81, "in_the_perfect_crystal": {"+2/+1": 0.39, "+1/0": 0.87}, "window": [0.78, 0.96], "at_the_core": "none found", "binding_eV_with_the_Fermi_level_at_the_window's_ends": [1.17, 1.62]}, "HSE06": {"crystal's_gap": 2.09, "in_the_perfect_crystal": {"+2/+1": 0.69, "+1/0": 1.13}, "window": [0.77, 1.23], "at_the_core": {"0/−2": 0.9}, "binding_eV_with_the_Fermi_level_at_the_window's_ends": [0.66, 1.69]}}, "by_place": {"about": "r²SCAN's binding at each unlike place that it relaxed, with the charge 0 there and in the perfect crystal. It leaves out 2 where the defect didn't hold that charge or the other dislocation changed, which may be lower.", "columns": ["x from the core's middle (Å)", "y", "the clean site's volume (% over the crystal's)", "nearest atoms", "binding (eV)"], "rows": [[4.3, 0.5, 5.1, "4 As at 2.44–2.75 Å", 0.98], [-3.9, 0.5, 4.8, "4 As at 2.45–2.75 Å", 0.89], [0.3, -2.7, -0.6, "4 As at 2.46–2.68 Å", 0.84], [0.8, 0.6, 2.5, "4 As at 2.48–2.75 Å", 0.55], [-11.3, -9.3, 0.0, "4 As at 2.58–2.63 Å", 0.01, "between the dislocations"], [-2.1, -6.2, -3.6, "4 As at 2.51–2.63 Å", -0.13]]}, "structures_in_r²SCAN": {"about": "Of the main states. Atoms are given in Å from the guest, with z along the line, and at the core y normal to {111}. The crystal's nearest neighbours are 2.46 Å apart. A Löwdin charge depends on its basis, and suits only a comparison of the two places.", "clean_core": {"period_ang": 8.03, "in_8.03_ang_of_line": {"rings_of_3_4_5_or_7_atoms": {"5": 4, "7": 8}, "atoms_without_their_four_usual_neighbours": {"As bonded to 3 Al and 1 As": 4}}, "shortest_and_longest_bonds_ang": {"Al–As": [2.39, 2.56], "As–As": [2.51, 2.51]}, "least_and_greatest_bond_angle_deg": [94, 133]}, "at_the_core": {"ang_from_the_core's_middle": 0.8, "side": "level with its middle", "clean_site's_Voronoi_volume_percent_over_the_crystal's": 2.6, "clean_site's_neighbours": {"As": 4}, "electron's_potential_energy_at_the_clean_site_over_the_far_atoms'_eV": -0.67, "nearest_atoms": "4 As at 2.50–3.11 Å", "ang_off_its_site": 1.42, "host_atoms_that_moved_over_0.3_bonds": 4, "Lowdin_charge_e": 0.21, "moment_added_to_the_cell_muB": 0.0, "charge_correction_eV": 0.28, "atoms": ["As 0.00 0.00 0.00", "As 0.16 -0.80 -2.36", "As -0.39 2.54 0.01", "As 2.51 -0.57 0.12", "As -1.26 -0.70 2.76", "As -3.30 -0.66 -0.04", "Al -0.47 -3.20 -1.94", "Al -0.73 -3.09 2.27", "As 0.46 -3.87 0.21", "Al 1.94 3.48 0.05", "Al 3.62 0.28 -1.87", "Al 2.74 -3.07 0.11", "Al 3.61 0.31 2.09", "Al -1.29 0.28 -3.99", "Al -1.67 3.25 2.10", "Al -1.81 3.42 -1.92", "Al 0.25 0.21 4.38"]}, "in_the_perfect_crystal": {"nearest_atoms": "4 As at 2.55–2.56 Å", "ang_off_its_site": 0.0, "host_atoms_that_moved_over_0.3_bonds": 0, "Lowdin_charge_e": 0.25, "moment_added_to_the_cell_muB": 1.0, "guest's_Hirshfeld_moment_muB": 0.07, "charge_correction_eV": 0.07, "atoms": ["As 0.00 0.00 0.00", "As 0.00 2.55 0.00", "As -2.41 -0.85 0.00", "As 1.21 -0.85 2.09", "As 1.21 -0.85 -2.09", "Al -0.03 0.02 4.05", "Al -0.03 0.02 -4.05", "Al 1.16 -3.33 2.00", "Al -1.18 3.29 2.05", "Al -1.18 3.29 -2.05", "Al -2.32 -3.33 0.00", "Al 1.16 -3.33 -2.00", "Al 2.37 3.29 0.00", "Al -3.50 0.02 -2.05", "Al -3.50 0.02 2.05", "Al 3.53 0.02 2.00", "Al 3.53 0.02 -2.01"]}}, "notes_on_the_results": {"doubts": ["Atoms over two bonds from the defect moved by up to 1.2 Å, so the core has shifted or been rebuilt, and the value holds for one defect in each 16 Å of line."]}, "run_times": ["r²SCAN relaxation of the host alone in the dipole's cell, with a search for lower electronic states, in our DFT code (576 atoms): 30 s on one H100.", "a search of a defect's sites and shapes, with the learned potential PET-MAD, 2 runs (576 atoms): 209 to 250 s each on 16 vCPUs (AMD EPYC, Intel Xeon).", "r²SCAN relaxation of the defect in the dipole's cell, with a search for lower electronic states, in our DFT code, 47 runs (576 atoms): 28 to 230 s each on one H100.", "relaxations with a learned potential, and not DFT, 11 runs (576 atoms): 2 to 20 s each on one shared H100.", "r²SCAN relaxation of the host after the guest has left, in the dipole's cell, with a search for lower electronic states, in our DFT code, 6 runs (576 atoms): 46 to 236 s each on one H100.", "HSE06 single point of the defect in the dipole's cell, with a search for lower electronic states, in our DFT code, 4 runs (576 atoms): 49 to 54 s each on one H100.", "HSE06 single point of the host alone in the dipole's cell, with a search for lower electronic states, in our DFT code (576 atoms): 49 s on one H100.", "r²SCAN relaxation of carriers that the clean core traps, in the dipole's cell, with a search for lower electronic states, in our DFT code, 2 runs (576 atoms): 32 to 213 s each on one H100.", "HSE06 single point of carriers that the clean core traps, in the dipole's cell, with a search for lower electronic states, in our DFT code (576 atoms): 50 s on one H100.", "dielectric-dependent r²SCAN hybrid single point of the defect in the dipole's cell, with a search for lower electronic states, in our DFT code (576 atoms): 69 s on one H100.", "dielectric-dependent r²SCAN hybrid single point of the host alone in the dipole's cell, with a search for lower electronic states, in our DFT code (576 atoms): 77 s on one H100.", "r²SCAN relaxation of the host alone in the perfect supercell, with a search for lower electronic states, in our DFT code (576 atoms): 24 s on one H100.", "r²SCAN relaxation of the defect in the perfect supercell, with a search for lower electronic states, in our DFT code, 17 runs (576 atoms): 26 to 76 s each on one H100.", "HSE06 single point of the defect in the perfect supercell, with a search for lower electronic states, in our DFT code, 5 runs (576 atoms): 47 to 53 s each on one H100.", "HSE06 single point of the host alone in the perfect supercell, with a search for lower electronic states, in our DFT code (576 atoms): 50 s on one H100.", "dielectric-dependent r²SCAN hybrid single point of the defect in the perfect supercell, with a search for lower electronic states, in our DFT code (576 atoms): 73 s on one H100.", "dielectric-dependent r²SCAN hybrid single point of the host alone in the perfect supercell, with a search for lower electronic states, in our DFT code (576 atoms): 72 s on one H100."]}